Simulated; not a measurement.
{"formula": "LiF", "space_group": "Fm-3m", "property": "relaxed structure and formation energy", "method": {"name": "r²SCAN", "program": "our DFT code", "known_error": "On oxides and halides in our tests, it missed measured formation enthalpies by 0.07 eV per atom and volumes by 1% on average. Its competing phases and elements may have used any of our builds. Put on one zero, their energies agreed within 0.13 meV per atom in nine of ten, but about one magnetic run in fifty ended in another state."}, "notes": ["A learned potential took the relaxation's first steps, and DFT finished it. No distortion of lower symmetry was looked for, except any that an order of spins or orbitals brings, so the crystal may be unstable against one.", "The hull is built from a list of measured and predicted phases of these elements, in the same method. Most of those were relaxed by a learned potential and then loosely by DFT, which in a few left the potential's cell as it was.", "The formation energy is relative to bcc Li and F₂ molecules.", "The gap of a halide in r²SCAN is typically 25 to 35% too narrow, by our tests."], "values": {"formation_energy_eV_per_atom": -3.171, "energy_above_hull_meV_per_atom": 0, "cohesive_energy_eV_per_atom": 4.4, "band_gap_eV": 10.33, "gap_is_direct": true, "least_direct_gap_eV": 10.33, "density_g_per_cm3": 2.71, "volume_Å3_per_atom": 7.94, "magnetic_order": "none", "dimensions_of_bonding": 3, "is_polar": false, "nearest_neighbours_Å": {"Li–F": 1.99}, "neighbours": {"Li": "6 F at 1.99 Å [LiF₆ octahedron]", "F": "6 Li at 1.99 Å"}, "shortest_distances_of_other_pairs_Å": {"Li–Li": 2.82}, "lowest_mixture_of_other_formulas": [{"formula": "Li4F3", "space_group": "R-3m", "share_of_atoms": 0.778, "formation_energy_eV_per_atom": -2.665, "structure_is_from": "Alexandria"}, {"formula": "LiF3", "space_group": "R-3m", "share_of_atoms": 0.222, "formation_energy_eV_per_atom": -1.508, "structure_is_from": "Alexandria"}], "energy_above_that_mixture_meV_per_atom": -764}, "measured": ["Measured at an unlisted temperature: a = 4.028 Å (Ott, Zeitschrift für Kristallographie, 1926; COD 1010990). Cells that old were often given in kX units, and so may be 0.2% too short. The relaxed volume is 2.8% smaller.", "The measured enthalpy of formation is −3.197 eV per atom, at room temperature, taken here to be of the form with space group Fm-3m (quoted by Friedrich et al., arXiv:1811.08952, 2018).", "The measured cohesive energy is 4.46 eV per atom, with the zero-point energy taken out (quoted by Goldzak et al., arXiv:2208.04865, 2022).", "The measured band gap is 14.2 eV, at an unstated temperature, taken here to be of the form with space group Fm-3m (quoted by Jana and Śmiga, arXiv:2611.38481, 2026).", "The measured optical gap is 12.61 eV, at an unstated temperature, taken here to be of the form with space group Fm-3m (quoted by Sharma and Sierka, Journal of Chemical Theory and Computation, 2024).", "The measured binding energy of the exciton is 1.6 eV, an estimate from experimental data aided by calculation (quoted by Li et al., Chemical Science, 2021).", "The measured bulk modulus is 70.4 GPa, at 298 K, by ultrasonic pulse superposition, on a single crystal (Jones, thesis, 1976).", "The measured isotropic shear modulus is 49.1 GPa, at 298 K, from the elastic constants, on a single crystal (Jones, thesis, 1976).", "The measured isotropic Poisson's ratio is 0.216 (quoted by Toher et al., arXiv:1611.05714, 2016).", "The measured hardness is 1 GPa (Combes et al., Journal of the Optical Society of America, 1951).", "The measured longitudinal speed of sound is 7.32 km/s (quoted by Belomestnykh, 2004).", "The measured Debye temperature is 700 K, for the lattice at 273 K, from the elastic constants, on a single crystal (quoted by Raransky et al., Journal of Physical Studies, 2011).", "The measured melting point is 1121 K, by differential scanning calorimetry (Tosolin et al., Journal of Nuclear Materials, 2018).", "The measured heat capacity is 21 J/(K·mol of atoms), at 300 K (quoted by Nath et al., arXiv:1603.06924, 2016).", "The measured standard entropy is 17.85 J/(K·mol of atoms), at 298 K (quoted by the CRC Handbook of Chemistry and Physics, 2000).", "The measured linear thermal expansion is 34.1 × 10⁻⁶/K, at 303 K, by x-ray diffraction (Pathak et al., 1963).", "The measured Grüneisen parameter is 1.63, from expansion, stiffness and heat capacity (assessed by Jones, thesis, 1976).", "The measured thermal conductivity of the lattice is 14.09 W/(m K), at 300 K (quoted by Lindsay, Physical Review B, 2016).", "The measured highest infrared-active phonon that isn't an LO mode is 306 cm⁻¹, by far-infrared transmission, on a film (quoted by Fuller, thesis, 1965).", "The measured static permittivity is 8.9 (quoted by Stupka, arXiv:1601.08107, 2016).", "The measured electronic permittivity is 1.92 (quoted by Riemelmoser et al., Nature Communications, 2026).", "The measured refractive index is 1.391, for light of 589 nm (quoted by Swanson and Tatge, 1953).", "The measured electron affinity is −2.7 eV, on the (100) face, on a film (Lapiano-Smith et al., Applied Physics Letters, 1991).", "The measured isotropic chemical shift of its F atoms is −204.3 ppm, relative to CFCl₃, by magic-angle-spinning NMR (Sadoc et al., arXiv:1105.1645, 2011).", "The measured heat of fusion is 13.54 kJ per mole of atoms (quoted by Shang et al., arXiv:2505.10692, 2025).", "The measured activation energy for migration of its F atoms is 2.2 eV, for intrinsic diffusion, which includes making the defects, above 830 K, by nuclear magnetic relaxation, on a single crystal (Eisenstadt, Physical Review, 1963).", "The measured activation energy for migration of its Li atoms is 0.72 eV, for the motion of a lithium vacancy, from the ionic conductivity, on single crystals (Lee, thesis, 1969).", "The measured elastic constants are C₁₁ = 114.4 GPa and C₄₄ = 63.9 GPa, at 298 K, by ultrasonic pulse superposition, on a single crystal (Jones, thesis, 1976).", "The measured elastic constant C₁₂ is 44.3 GPa (quoted by Yazar et al., Turkish Journal of Physics, 2001).", "A measured enthalpy of formation is usually for about 298 K, and from the elements in their standard states. It includes zero-point motion and the heat that the compound and its elements take up from 0 K, which a calculated formation energy leaves out.", "A measured cohesive energy includes spin–orbit coupling, which usually lowers it, and which matters only with heavier elements. Zero-point motion, which a calculated one leaves out, lowers it too, unless that has been taken out.", "A measured gap includes the effects of vibrations and of spin–orbit coupling, which usually narrow it, and an optical one is lower again by the exciton's binding. Where the gap is indirect, a value that isn't said to be direct or indirect may be the lowest direct gap.", "Measured: band gap 13.7 eV (single crystal, optical absorption).", "Measured: band gap 13.6 eV (direct, at zone centre).", "Measured: band gap 13.6 eV (direct).", "Measured: band gap 14.0 eV.", "Measured: band gap 13.7 eV (rock salt, mostly low-temperature values).", "Measured: cohesive energy 852 kJ/mol (atomization energy of the solid, per formula unit).", "Measured: cohesive energy 204 kcal/mol, or 4.42 eV per atom (six-coordinate structure).", "Measured: cohesive energy 4.45 eV per atom (from formation heats).", "Measured: density 2.635 g/cm³ (298 K).", "Measured: density 2.6 g/cm³ (rock-salt).", "Measured: density 2.64 g/cm³ (single crystal, 295.4 K).", "Measured: formation enthalpy -146.3 kcal/mol (rock-salt).", "Measured: formation enthalpy -616 kJ/mol (298 K).", "Measured: formation enthalpy -613 kJ/mol, or -3.177 eV/atom (NaCl type, 298 K).", "Measured: volume 8.17 Å³/atom (diffraction)."], "structure": {"cell": {"a": 3.99}, "sites": [["Li", "4a", 0, 0, 0], ["F", "4b", 0.5, 0.5, 0.5]], "relaxed_in": "r²SCAN", "before_relaxation": {"source": "a measured one from the Crystallography Open Database", "space_group": "Fm-3m", "cell": {"a": 4.028}, "sites": [["Li", "4a", 0, 0, 0], ["F", "4b", 0.5, 0.5, 0.5]]}}, "repeats": [{"of": "relaxation and ground state", "report": ["VASP relaxed LiF again in r²SCAN, from our DFT code's structure but with its own starting spins, with VASP's own PAW files and energies of the elements. Our DFT code's values are in brackets.", "It has space group Fm-3m, with a = 3.990 Å (3.990 Å). The forces and stress were already within the tolerances, so nothing moved.", "Formation energy: −3.184 eV per atom (−3.171).", "Volume: 7.94 Å³ per atom (7.94).", "Gap: 10.31 eV (10.33)."], "run_times": {"this_calculation": ["The learned potential PET-OMat, finite-difference Hessian to precondition DFT's relaxation (2 atoms): 9 s on 4 vCPUs (AMD EPYC)."]}}], "notes_on_the_results": {"notes": ["Through its 6 F, Li shares edges with 12 Li, and corners with 6 Li (Li–F–Li 180°).", "Learned potentials relaxed some other structures of this formula and put them higher, and DFT didn't calculate them, so one may still be lower. The nearest are in space groups P6_3mc and Pm-3m, and are estimated to lie about 30 and 305 meV per atom higher.", "The relaxed crystal is itself among the listed phases, one from the Materials Project, and the Materials Project or the COD lists a sample in its space group.", "No moments survive from a start with parallel spins.", "The band gap is direct, at Γ."]}, "run_times": {"relaxation_and_ground_state": ["Our DFT code, r²SCAN single point, 2 runs (2 atoms): 7 s (8×8×8 k-mesh, spin-polarised) and 7 s (13×13×13 k-mesh) on 4 vCPUs (Intel Xeon).", "Our DFT code, r²SCAN relaxation (2 atoms, 8×8×8 k-mesh, 5 steps): 5 s on 4 vCPUs (Intel Xeon).", "Our DFT code, r²SCAN single point with band energies, 2 runs (2 atoms, 8×8×8 k-mesh): 3 s (bands at 9 k-points) and 4 s (bands at 132 k-points) on 4 vCPUs (Intel Xeon).", "Together these used 1.7 vCPU-minutes."]}}